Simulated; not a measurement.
{"formula": "Mo2FePt", "space_group": "P4/mmm", "property": "relaxed structure and formation energy", "method": {"name": "r²SCAN", "program": "dft", "known_error": "On magnetic metals in our tests, it missed measured formation enthalpies by 0.08 eV per atom and volumes by 2% on average. Its competing phases and elements may have used any of our builds. Put on one zero, their energies agreed within 0.13 meV per atom in nine of ten, but about one magnetic run in fifty ended in another state."}, "notes": ["A learned potential took the relaxation's first steps, and DFT finished it. No distortion of lower symmetry was looked for, except any that an order of spins or orbitals brings, so the crystal may be unstable against one.", "The values with spin–orbit coupling rest on a further run, with no atom moved and the spins started along c. All the others leave it out.", "The hull is built from a list of measured and predicted phases of these elements, in the same method. Most of those were relaxed by a learned potential and then loosely by DFT, which in a few left the potential's cell as it was.", "In our tests the cohesive energies of 22 transition metals missed by 0.4 eV per atom on average, and a compound carries its elements' errors in proportion.", "The states at the Fermi level are averaged over about 0.1 eV.", "The formation energy is relative to bcc Mo, ferromagnetic bcc Fe and fcc Pt.", "Our list of phases has no other structure of this formula, so none was compared.", "r²SCAN puts the magnetic metals Cr, Fe and Co too low in energy beside many of their compounds, so one that has been made can seem unstable, most of all where that element is among its competing phases. In our tests, the formation energies of CoSb, Co₂P, Zr₂Co, HfCo₂, FeGe, FeSi and Cr₃Si lay about 0.1 to 0.2 eV per atom above measured ones, but those of Pt's alloys with Cr or Fe (CrPt₃, FePt, FePt₃ and Fe₃Pt) lay about as far below.", "r²SCAN can give a metal moments that are too large, or that the real one lacks, and can choose the wrong order."], "values": {"formation_energy_eV_per_atom": -0.055, "energy_above_hull_meV_per_atom": 132, "cohesive_energy_eV_per_atom": 5.46, "band_gap_eV": 0.0, "states_at_fermi_level_per_eV_per_atom": 0.7, "unenhanced_sommerfeld_coefficient_mJ_per_K2_per_mol_of_atoms": 1.65, "density_g_per_cm3": 12.89, "volume_Å3_per_atom": 14.27, "magnetic_order": "antiferromagnetic", "kind_of_order_is_decided_in_this_method": true, "net_moment_μB_per_formula_unit": 0.0, "formation_energy_with_spin_orbit_eV_per_atom": -0.052, "band_gap_with_spin_orbit_eV": 0.0, "states_at_fermi_level_with_spin_orbit_per_eV_per_atom": 0.7, "dimensions_of_bonding": 3, "is_polar": false, "nearest_neighbours_Å": {"Mo–Fe": 2.62, "Pt–Pt": 2.72}, "neighbours": {"Mo": "4 Fe at 2.62 Å, 4 Mo at 2.72 Å and 4 Pt at 2.83 Å [cuboctahedron]", "Fe": "8 Mo at 2.62 Å and 4 Fe at 2.72 Å [cuboctahedron]", "Pt": "4 Pt at 2.72 Å and 8 Mo at 2.83 Å [cuboctahedron]"}, "shortest_distances_of_other_pairs_Å": {"Fe–Pt": 3.87}, "lowest_mixture_of_other_formulas": [{"formula": "MoPt", "space_group": "Pmma", "share_of_atoms": 0.4, "formation_energy_eV_per_atom": -0.348, "structure_is_from": "the Materials Project"}, {"formula": "Fe5Pt", "space_group": "Cmmm", "share_of_atoms": 0.3, "formation_energy_eV_per_atom": -0.16, "structure_is_from": "Alexandria"}, {"formula": "Mo", "share_of_atoms": 0.3}], "energy_above_that_mixture_meV_per_atom": 132}, "structure": {"cell": {"a": 2.716, "c": 7.735}, "sites": [["Mo", "2g", 0, 0, 0.2308], ["Fe", "1c", 0.5, 0.5, 0], ["Pt", "1d", 0.5, 0.5, 0.5]], "relaxed_in": "r²SCAN", "before_relaxation": {"source": "a calculated one from the Alexandria database", "space_group": "P4/mmm", "cell": {"a": 2.722, "c": 7.702}, "sites": [["Mo", "2g", 0, 0, 0.2264], ["Fe", "1c", 0.5, 0.5, 0], ["Pt", "1d", 0.5, 0.5, 0.5]]}}, "run_times": {"relaxation_and_ground_state": ["The learned potential PET-OMat, first guess at the structure, which DFT may not use (4 atoms): 9 s on 4 vCPUs (AMD EPYC).", "r²SCAN single point, 21 runs: from 5 s (4 atoms, 144 k-points, spin-polarised) to 51 s (16 atoms, 200 k-points, spin-polarised, light settings) on 4 vCPUs (Intel Xeon), summing to 5.5 min.", "r²SCAN single point, 3 runs (16 atoms, spin-polarised, light settings): from 12 s (192 k-points) to 22 s (320 k-points) on 16 vCPUs (Intel Xeon), summing to 53 s.", "r²SCAN relaxation, 2 runs (4 atoms, 726 k-points, spin-polarised): 29 s (7 steps) and 36 s (5 steps) on 4 vCPUs (Intel Xeon).", "r²SCAN relaxation, 3 runs (spin-polarised, 6 steps): from 9 s (8 atoms, 400 k-points) to 27 s (8 atoms, 336 k-points) on 16 vCPUs (Intel Xeon), summing to 63 s.", "r²SCAN single point with band energies (8 atoms, 800 k-points, bands at 172 k-points, spin-polarised): 25 s on 16 vCPUs (Intel Xeon).", "r²SCAN single point with density of states (8 atoms, 243 k-points, 1,944-point k-mesh for the density of states, spin-polarised): 12 s on 16 vCPUs (Intel Xeon).", "r²SCAN+SOC single point with density of states (8 atoms, 243 k-points, 1,944-point k-mesh for the density of states): 36 s on 16 vCPUs (Intel Xeon).", "Together these used 77 vCPU-minutes."]}}